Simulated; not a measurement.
{"title": "Ti dissolved in Ru₂Al₃", "series": ["Guests in Ru₂Al₃, on the Al site", "Guests in Ru₂Al₃, on the Ru site", "Ti in intermetallic compounds, on a host atom's site"], "method": "Plane-wave PAW DFT in our DFT code, in a neutral periodic cell of the ideal crystal, of fixed size, at 0 K, with no zero-point energy or spin–orbit coupling. The learned potential PET-MAD-S 1.6 proposed starting structures, and gives none of the values. r²SCAN relaxed them with quicker settings: a 2×2×2 k-mesh, a smearing of 0.2 eV, coarser grids, larger cores for a host's late metals, and plane waves that fade out around 390 eV. r²SCAN's energies are single points at those structures, on a 5×5×5 mesh (interpolated from a coarser one) with that cutoff at 450 eV and a search for lower electronic and magnetic states, and are extrapolated from a smearing of 0.1 eV to none. PBEsol, RPBE and optB86b-vdW gave single points on the coarse mesh, with spin only where r²SCAN has moments and with those structures stretched to each one's own lattice, and take r²SCAN's correction for the mesh.", "definitions": "A solution energy is that of putting one guest atom in the crystal, and is positive where that costs energy. The guest comes from hexagonal close-packed Ti. A removed host atom goes to a reservoir at either of two limits. Each is where the host meets that pure element (hexagonal close-packed Ru; face-centred cubic Al) or, if that comes first, where the other element's vacancies cost nothing. Each method has its own limits, which are named as in r²SCAN. These are outer bounds, which ignore antisites, the host's other compounds and any that the guest would form. A relaxation volume is by how much the defect would swell the crystal at a fixed shape (which the bulk modulus also assumes), from the cell's pressure. The strain energy is roughly what that swelling would take off the solution energy, and hasn't been taken off. A route's highest saddle includes the making of any vacancy, and so is its activation energy in equilibrium, along its easiest direction. Routes and sites that aren't listed aren't compared, and may be lower.", "known_errors": "These solution energies haven't been checked against measurements. In compounds, activation energies were on average 51% off the measured ones, and 9 of 10 were too high. That misses our mark for the values. In tests, a final mesh 1.6 times as dense moved 9 solution energies by 0.03 eV on average (0.9% of their size, and 0.06 eV at most). Cells of twice the size moved 15 solution energies by 0.05 eV on average (1.4% of their size, and 0.19 eV at most). VASP in our DFT code's place moved 9 solution energies by 0.01 eV on average (0.3% of their size, and 0.03 eV at most).", "doubts": ["Some of these results are doubtful; see the notes after them."], "host": {"name": "Ru₂Al₃", "structure": "Os₂Al₃ type", "space_group": "I4/mmm (139)", "r²SCAN lattice constants, Å": [3.077, 3.077, 14.287], "r²SCAN bulk modulus, GPa": 194, "supercell": "125 sites, at least 13.01 Å from their images", "formation energy, eV per atom": {"r²SCAN": -0.77, "PBEsol": -0.67, "RPBE": -0.67, "optB86b-vdW": -0.67}, "r²SCAN mean Bader charges, e": {"Ru": -2.96, "Al": 1.98}, "r²SCAN chemical potentials, in eV from the pure elements'": {"Ru-rich": {"Ru": 0.0, "Al": -1.28}, "Al-rich": {"Ru": -1.91, "Al": 0.0}}}, "sites": {"on the Ru site": {"solution energy, eV": {"against pure Ru": {"r²SCAN": 0.99, "PBEsol": 0.87, "RPBE": 0.94, "optB86b-vdW": 0.92}, "Ru-rich": {"r²SCAN": 0.99, "PBEsol": 0.87, "RPBE": 0.94, "optB86b-vdW": 0.92}, "Al-rich": {"r²SCAN": -0.92, "PBEsol": -0.8, "RPBE": -0.75, "optB86b-vdW": -0.75}}, "agreement": "r²SCAN, PBEsol, RPBE and optB86b-vdW put its value against pure Ru from 0.87 to 0.99 eV, a spread of 12% of r²SCAN's value.", "in r²SCAN": {"guest's nearest atoms' distances, Å": {"Ru": [2.5, 3.01, 3.01, 3.01, 3.01], "Al": [2.7, 2.7, 2.7, 2.7, 2.71, 2.71, 2.71, 2.71, 3.19]}, "guest's Bader charge, e": 1.11, "guest's Bader volume, Å³": 10.7, "guest's moment, μB": 0.0, "relaxation volume, Å³": 5.9, "those distances in the perfect crystal, Å": {"Al": [2.51, 2.51, 2.51, 2.51, 2.65, 2.65, 2.65, 2.65, 2.86], "Ru": [3.02, 3.08, 3.08, 3.08, 3.08]}, "guest's distance from the site, Å": 0.28, "largest move of a host atom, Å": 0.25, "strain energy of the fixed cell, eV": 0.01, "atoms around the guest (x y z from it, Å)": "Ru 0.00 0.00 -2.50; Al 1.68 1.68 -1.28; Al -1.68 1.68 -1.28; Al -1.68 -1.68 -1.28; Al 1.68 -1.68 -1.28; Al 1.56 -1.56 1.59; Al -1.56 -1.56 1.59; Al 1.56 1.56 1.59; Al -1.56 1.56 1.59; Ru 0.00 3.00 0.28; Ru -3.00 0.00 0.28; Ru 3.00 0.00 0.28; Ru 0.00 -3.00 0.28; Al 0.00 0.00 3.19"}}, "on the Al site": {"solution energy, eV": {"against pure Al": {"r²SCAN": -0.49, "PBEsol": -0.45, "RPBE": -0.4, "optB86b-vdW": -0.46}, "Ru-rich": {"r²SCAN": -1.76, "PBEsol": -1.56, "RPBE": -1.53, "optB86b-vdW": -1.58}, "Al-rich": {"r²SCAN": -0.49, "PBEsol": -0.45, "RPBE": -0.4, "optB86b-vdW": -0.46}}, "agreement": "r²SCAN, PBEsol, RPBE and optB86b-vdW put its value against pure Al from -0.49 to -0.40 eV, a spread of 18% of r²SCAN's value.", "in r²SCAN": {"guest's nearest atoms' distances, Å": {"Ru": [2.66, 2.66, 2.66, 2.66, 2.66, 2.66, 2.67, 2.67], "Al": [2.8, 2.81, 3.06, 3.06, 3.06, 3.06]}, "guest's Bader charge, e": 1.49, "guest's Bader volume, Å³": 9.0, "guest's moment, μB": 0.0, "relaxation volume, Å³": 2.3, "those distances in the perfect crystal, Å": {"Ru": [2.65, 2.65, 2.65, 2.65, 2.65, 2.65, 2.65, 2.65], "Al": [2.77, 2.77, 3.08, 3.08, 3.08, 3.08]}, "guest's distance from the site, Å": 0.0, "largest move of a host atom, Å": 0.04, "strain energy of the fixed cell, eV": 0.0, "atoms around the guest (x y z from it, Å)": "Ru -1.54 -1.54 1.53; Ru 1.54 -1.54 1.53; Ru -1.54 1.54 1.53; Ru 1.54 1.54 1.53; Ru -1.54 -1.54 -1.53; Ru 1.54 -1.54 -1.53; Ru -1.54 1.54 -1.53; Ru 1.54 1.54 -1.53; Al 0.00 0.00 2.80; Al 0.00 0.00 -2.81; Al -3.06 0.00 0.00; Al 3.06 0.00 0.00; Al 0.00 -3.06 0.00; Al 0.00 3.06 0.00", "each Wyckoff site's energy over the lowest, with the quicker settings, eV": [["2a", 0.0], ["4e", 0.3]]}}}, "compared": {"Ru-rich": {"lowest of these sites": {"r²SCAN": "Al site", "PBEsol": "Al site", "RPBE": "Al site", "optB86b-vdW": "Al site"}, "each route's highest saddle over the guest on its lowest site, eV": {"by Ru vacancies": {"r²SCAN": 8.5, "PBEsol": 7.95, "RPBE": 7.63, "optB86b-vdW": 7.85}, "by Al vacancies": {"r²SCAN": 3.06, "PBEsol": 2.94, "RPBE": 2.63, "optB86b-vdW": 2.78}}, "lowest of these routes": {"r²SCAN": "by Al vacancies", "PBEsol": "by Al vacancies", "RPBE": "by Al vacancies", "optB86b-vdW": "by Al vacancies"}}, "Al-rich": {"lowest of these sites": {"r²SCAN": "Ru site", "PBEsol": "Ru site", "RPBE": "Ru site", "optB86b-vdW": "Ru site"}, "each route's highest saddle over the guest on its lowest site, eV": {"by Ru vacancies": {"PBEsol": 3.84, "RPBE": 3.49, "optB86b-vdW": 3.67}, "by Al vacancies": {"r²SCAN": 4.78, "PBEsol": 4.41, "RPBE": 4.09, "optB86b-vdW": 4.18}}, "lowest of these routes": {"r²SCAN": "by Ru vacancies", "PBEsol": "by Ru vacancies", "RPBE": "by Ru vacancies", "optB86b-vdW": "by Ru vacancies"}}}, "notes_on_the_results": {"doubts": ["The route by Ru vacancies has doubts, which its own record lists.", "The route by Al vacancies has doubts, which its own record lists."]}, "run_times": ["r²SCAN relaxation of the perfect supercell, in our DFT code (125 atoms): 48 s on 16 vCPUs (AMD EPYC).", "r²SCAN single points at the full cutoff, on the fine mesh with a search for lower electronic states, and on the coarse mesh, in our DFT code, 3 runs (125 atoms): 29 to 33 s each on one H100.", "single points in PBEsol, RPBE, optB86b-vdW, in our DFT code, 3 runs (125 atoms): 10 to 12 s each on one H100.", "relaxations of a reference crystal or molecule in each functional, in our DFT code, 8 runs (1 to 5 atoms): 5 to 53 s each on 8 vCPUs (AMD EPYC).", "a search for single sites' forms with the learned potential PET-MAD-S 1.6, which only proposes structures, 2 runs (125 atoms): 116 to 169 s each on 4 vCPUs (AMD EPYC).", "r²SCAN relaxations of one site, in our DFT code, 2 runs (125 atoms): 145 to 248 s each on 8 vCPUs (AMD EPYC 9755)."]}